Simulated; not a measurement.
{"material": "amorphous SiO₂/largely crystalline HfO₂ with an oxide layer of Ba", "family": "dipole layers between amorphous silica and largely crystalline hafnia", "design": {"dopant": "Ba", "codopant": null, "share": 50}, "added_cations_1e14_per_cm2": {"Ba": 7.26}, "method": "Learned potentials made this structure. NEP89 quenched the two films, and PET-MAD relaxed them, and then, with every mass set to 25 u, melted the middle of the stack at 5000 K, held it at 3200 K for 4.5 ps, cooled it to 1400 K in 9 ps and then to 100 K, and relaxed it. r²SCAN at 500 eV (PAW, Γ point, dipole correction) then relaxed it for up to 12 steps, towards 0.12 eV/Å. Atoms tagged 0 stayed where the potentials put them, and those tagged 2 moved as one body. The undoped stacks' and crystalline oxides' values were calculated beforehand in the DFT code, with the same PAW files. A threshold shift is the vacuum step of a blank, which is the same stack with a layer of HfO₂, less this stack's.", "check_against_measurements": "This method missed its check: for six elements, differences between mean shifts were 0.32 V off, where 0.25 was allowed and predicting no change gives 0.44. That supports a large change's direction, and not its size. The other quantities are unchecked. No measured shift was compared for Ba.", "limits": "There is no silicon channel, gate metal or fixed charge, and the layer was put at the interface by hand. The potentials have no explicit long-range electrostatics. PET-MAD's energies favour large dipoles more than r²SCAN's do, so it probably exaggerates differences between layers. The slab's free faces can set its gap. The melt's height is fixed by an assumed volume for each oxide, which the added thickness mostly repeats.", "note": "This is one small glass. Its step scatters from glass to glass by 0.6 to 1.2 V, depending on the layer, so only the mean of many is a prediction. A state's shares are as the DFT code divides it among the atoms, and another division would give other shares.", "zero_of_the_shifts": "The blank only adds HfO₂ to HfO₂, which should shift nothing, yet its vacuum step lies 0.26 ± 0.05 V from that of the stack with no layer, for an unknown cause. So the zero of these shifts is unsure by about that much, and those from the blank were mostly more negative than the measured ones.", "threshold_shift_of_all_cells_V": {"mean": -1.329, "standard_error": 0.079, "cells": 126, "mean_from_the_stack_with_no_layer": -1.066}, "r2SCAN": {"vacuum_step_hafnia_less_silica_eV": -1.493, "slab_gap_eV": 3.684, "highest_filled_state_shares": {"O": 0.95, "Si": 0.04, "Hf": 0.0, "Ba": 0.01}, "lowest_empty_state_shares": {"O": 0.4, "Si": 0.0, "Hf": 0.6, "Ba": 0.0}, "threshold_shift_V": 0.124, "largest_force_left_eV_per_angstrom": 0.099, "dopants": {"Ba": {"effective_coordination_number": 5.18, "oxygen_bond_angstrom": 2.67, "share_of_its_oxygens_on_Si": 0.61, "share_of_its_oxygens_on_Hf": 0.46}}, "Si_O_Si_bridges": 42, "oxygens_on_one_Si": 12, "O_O_bonds": 0}, "structure_from_the_learned_potentials": {"cell_angstrom": [10.5, 10.5, 30.0], "elements": "O O Si O O O O Si Si O O Si O O O Si O O Si Si Si O O Si O O O Si O O Si Si O O O O O Si Si O O O Si Si O O Si O O Si O O O O O O O O O Si O Si Si O O O O Si Si O O Si Hf O O O Hf Hf O O O Hf O Hf O Hf Hf O O Hf Hf O O O O Hf O O O O Hf Hf O Hf Hf O O O O O O O O O Hf Hf Hf Hf O O O O O Hf O O Hf O O O O Hf O O O Hf Hf O O O Hf O O O O Ba O Ba O Ba Ba O O Ba O O Ba Ba Ba O", "tags": "1000101110101100011011011111001100111011010100010001010111100101000010001122121211112122222221222112121221121122111212221221111111121222112212211111111111111111", "positions_angstrom": [[9.893, 3.317, 9.914], [0.514, 7.755, 8.142], [7.578, 5.099, 6.18], [5.448, 2.96, 7.535], [9.125, 9.409, 15.419], [6.96, 9.418, 5.963], [9.422, 6.072, 14.314], [9.016, 4.572, 10.39], [2.554, 0.561, 9.657], [1.35, 4.02, 5.596], [0.064, 1.861, 11.96], [0.034, 3.964, 6.581], [0.321, 3.87, 13.704], [2.147, 2.035, 13.665], [3.249, 5.728, 5.826], [6.077, 6.374, 8.434], [7.47, 6.648, 5.607], [9.618, 5.965, 9.712], [10.073, 1.731, 10.355], [3.808, 7.034, 6.591], [5.969, 4.625, 10.541], [7.456, 4.092, 10.218], [5.039, 7.69, 5.762], [6.531, 1.973, 15.772], [1.889, 3.845, 11.608], [8.427, 1.208, 10.702], [3.064, 0.239, 11.107], [4.564, 5.815, 12.825], [6.71, 7.757, 7.867], [0.316, 5.029, 7.772], [7.951, 0.224, 9.434], [1.157, 2.811, 12.69], [4.504, 6.445, 7.964], [2.979, 3.756, 7.667], [7.451, 2.98, 14.94], [1.074, 1.31, 9.705], [9.028, 4.918, 11.997], [4.164, 3.02, 8.492], [10.135, 5.265, 13.163], [7.088, 8.914, 17.2], [4.05, 3.232, 5.344], [1.744, 5.96, 9.835], [5.555, 2.891, 5.928], [7.558, 9.43, 15.724], [9.461, 0.794, 8.774], [3.743, 1.508, 8.9], [9.966, 0.881, 7.245], [4.211, 9.352, 14.241], [0.534, 10.145, 6.932], [2.902, 4.169, 6.076], [2.411, 9.718, 8.672], [6.079, 6.192, 10.032], [6.595, 4.036, 5.416], [5.629, 4.717, 12.123], [0.008, 2.388, 6.968], [6.717, 8.378, 14.734], [5.44, 7.186, 12.932], [3.372, 6.053, 11.776], [0.804, 6.107, 12.359], [0.559, 6.25, 8.783], [9.084, 4.483, 6.015], [5.527, 8.73, 13.589], [1.488, 8.949, 7.586], [4.758, 3.818, 9.822], [8.576, 0.774, 6.435], [6.12, 1.372, 5.753], [6.996, 5.216, 7.716], [7.029, 0.372, 6.689], [1.941, 5.462, 11.375], [2.605, 8.134, 6.7], [6.599, 0.377, 8.314], [6.583, 7.89, 6.243], [1.857, 2.034, 18.938], [3.079, 8.916, 20.944], [6.647, 5.449, 24.648], [1.728, 0.201, 22.842], [4.342, 3.579, 20.518], [2.839, 8.948, 23.124], [6.921, 2.204, 17.34], [9.505, 3.699, 22.644], [5.747, 0.171, 18.919], [1.804, 5.421, 18.947], [8.29, 0.236, 19.071], [9.817, 3.679, 20.524], [4.204, 1.951, 24.613], [1.908, 8.803, 18.989], [0.252, 0.198, 24.229], [4.258, 0.202, 22.648], [9.453, 1.95, 24.604], [2.842, 1.951, 23.133], [8.089, 5.448, 23.12], [9.452, 5.454, 24.6], [6.648, 8.944, 24.649], [3.045, 1.968, 20.945], [1.396, 1.949, 24.656], [5.503, 0.195, 24.233], [4.255, 3.698, 22.649], [1.637, 9.11, 17.091], [1.41, 5.348, 17.061], [6.974, 3.696, 22.841], [4.404, 7.311, 20.519], [5.502, 7.196, 24.227], [0.619, 3.714, 18.946], [5.503, 3.697, 24.234], [8.091, 1.948, 23.126], [8.401, 5.464, 20.908], [3.212, 7.227, 18.898], [1.725, 3.699, 22.843], [5.967, 4.064, 19.47], [6.219, 9.621, 12.465], [9.502, 7.198, 22.637], [6.975, 0.197, 22.839], [7.947, 5.436, 17.147], [3.431, 5.438, 20.9], [7.027, 1.96, 19.306], [0.25, 3.699, 24.232], [7.075, 8.944, 19.257], [2.839, 5.45, 23.126], [1.394, 5.451, 24.65], [9.506, 0.202, 22.642], [8.527, 7.34, 19.011], [4.253, 7.196, 22.642], [6.647, 1.945, 24.653], [4.404, 0.191, 20.495], [8.353, 1.971, 21.039], [0.451, 5.437, 20.703], [9.558, 0.196, 20.592], [5.598, 8.995, 20.734], [3.182, 3.619, 18.82], [2.95, 0.193, 18.995], [0.344, 1.697, 20.286], [0.25, 7.198, 24.224], [8.343, 8.929, 21.013], [1.722, 7.199, 22.832], [4.205, 8.946, 24.599], [8.089, 8.947, 23.119], [7.394, 5.474, 19.015], [5.56, 1.897, 20.732], [6.973, 7.198, 22.831], [1.396, 8.945, 24.649], [9.823, 7.204, 20.516], [9.454, 8.949, 24.594], [4.203, 5.451, 24.604], [0.337, 9.176, 20.282], [8.48, 3.565, 19.054], [9.543, 3.371, 16.668], [0.664, 7.143, 18.948], [4.662, 1.215, 12.604], [6.879, 0.382, 15.439], [4.395, 10.115, 16.681], [0.97, 10.48, 15.071], [1.377, 1.759, 17.054], [5.995, 6.96, 19.317], [8.051, 7.97, 11.747], [8.103, 9.216, 9.796], [4.928, 2.03, 15.549], [6.869, 5.446, 14.9], [10.018, 7.22, 16.636], [2.916, 3.689, 15.705], [4.238, 5.261, 14.259]]}, "structure_after_r2SCAN": {"cell_angstrom": [10.5, 10.5, 30.0], "elements": "O O Si O O O O Si Si O O Si O O O Si O O Si Si Si O O Si O O O Si O O Si Si O O O O O Si Si O O O Si Si O O Si O O Si O O O O O O O O O Si O Si Si O O O O Si Si O O Si Hf O O O Hf Hf O O O Hf O Hf O Hf Hf O O Hf Hf O O O O Hf O O O O Hf Hf O Hf Hf O O O O O O O O O Hf Hf Hf Hf O O O O O Hf O O Hf O O O O Hf O O O Hf Hf O O O Hf O O O O Ba O Ba O Ba Ba O O Ba O O Ba Ba Ba O", "tags": "1000101110101100011011011111001100111011010100010001010111100101000010001122121211112122222221222112121221121122111212221221111111121222112212211111111111111111", "positions_angstrom": [[9.906, 3.291, 9.876], [0.514, 7.755, 8.142], [7.578, 5.099, 6.18], [5.448, 2.96, 7.535], [9.303, 9.302, 15.4], [6.96, 9.418, 5.963], [9.477, 6.018, 14.294], [9.043, 4.541, 10.382], [2.567, 0.551, 9.662], [1.35, 4.02, 5.596], [0.105, 1.852, 11.946], [0.034, 3.964, 6.581], [0.401, 3.839, 13.687], [2.229, 2.001, 13.624], [3.249, 5.728, 5.826], [6.077, 6.374, 8.434], [7.47, 6.648, 5.607], [9.626, 5.951, 9.715], [10.09, 1.714, 10.35], [3.808, 7.034, 6.591], [5.99, 4.612, 10.527], [7.479, 4.089, 10.202], [5.039, 7.69, 5.762], [6.75, 1.872, 15.717], [1.927, 3.826, 11.572], [8.444, 1.171, 10.71], [3.074, 0.212, 11.109], [4.625, 5.79, 12.819], [6.71, 7.757, 7.867], [0.316, 5.029, 7.772], [7.969, 0.196, 9.432], [1.222, 2.784, 12.668], [4.504, 6.445, 7.964], [2.979, 3.756, 7.667], [7.687, 2.873, 14.896], [1.084, 1.284, 9.695], [9.086, 4.849, 11.99], [4.164, 3.02, 8.492], [10.194, 5.22, 13.144], [7.255, 8.777, 17.141], [4.05, 3.232, 5.344], [1.758, 5.964, 9.824], [5.555, 2.891, 5.928], [7.729, 9.319, 15.672], [9.461, 0.794, 8.774], [3.743, 1.508, 8.9], [9.966, 0.881, 7.245], [4.372, 9.316, 14.236], [0.534, 10.145, 6.932], [2.902, 4.169, 6.076], [2.411, 9.718, 8.672], [6.09, 6.182, 10.028], [6.595, 4.036, 5.416], [5.672, 4.684, 12.111], [0.008, 2.388, 6.968], [6.896, 8.302, 14.642], [5.524, 7.144, 12.903], [3.42, 6.025, 11.775], [0.846, 6.084, 12.341], [0.559, 6.25, 8.783], [9.084, 4.483, 6.015], [5.665, 8.681, 13.551], [1.488, 8.949, 7.586], [4.769, 3.821, 9.81], [8.576, 0.774, 6.435], [6.12, 1.372, 5.753], [6.996, 5.216, 7.716], [7.029, 0.372, 6.689], [1.986, 5.447, 11.355], [2.605, 8.134, 6.7], [6.599, 0.377, 8.314], [6.583, 7.89, 6.243], [2.076, 1.892, 18.908], [3.299, 8.758, 20.914], [6.888, 5.293, 24.613], [1.969, 0.045, 22.807], [4.562, 3.429, 20.474], [3.08, 8.792, 23.089], [7.144, 2.056, 17.293], [9.746, 3.543, 22.609], [5.956, 0.033, 18.886], [2.011, 5.279, 18.923], [8.507, 0.071, 19.025], [10.034, 3.519, 20.486], [4.446, 1.795, 24.578], [2.118, 8.654, 18.954], [0.493, 0.042, 24.194], [4.499, 0.046, 22.613], [9.694, 1.794, 24.569], [3.083, 1.795, 23.098], [8.33, 5.292, 23.086], [9.693, 5.298, 24.565], [6.889, 8.788, 24.614], [3.264, 1.831, 20.906], [1.637, 1.793, 24.621], [5.744, 0.039, 24.198], [4.496, 3.542, 22.614], [1.824, 8.986, 17.071], [1.602, 5.222, 17.046], [7.215, 3.54, 22.806], [4.615, 7.158, 20.477], [5.743, 7.04, 24.192], [0.847, 3.561, 18.923], [5.744, 3.541, 24.199], [8.332, 1.792, 23.091], [8.614, 5.312, 20.87], [3.435, 7.088, 18.849], [1.966, 3.543, 22.808], [6.181, 3.899, 19.41], [6.313, 9.572, 12.402], [9.743, 7.042, 22.602], [7.216, 0.041, 22.804], [8.146, 5.284, 17.114], [3.648, 5.286, 20.865], [7.242, 1.809, 19.264], [0.491, 3.543, 24.197], [7.285, 8.786, 19.211], [3.08, 5.294, 23.092], [1.636, 5.295, 24.615], [9.748, 0.046, 22.607], [8.74, 7.193, 18.966], [4.494, 7.04, 22.608], [6.888, 1.789, 24.618], [4.62, 0.043, 20.456], [8.565, 1.813, 20.999], [0.655, 5.287, 20.668], [9.768, 0.041, 20.555], [5.81, 8.844, 20.674], [3.41, 3.468, 18.773], [3.156, 0.045, 18.978], [0.55, 1.534, 20.236], [0.491, 7.042, 24.189], [8.553, 8.775, 20.973], [1.963, 7.043, 22.797], [4.446, 8.79, 24.564], [8.33, 8.791, 23.084], [7.608, 5.311, 18.981], [5.777, 1.75, 20.692], [7.214, 7.042, 22.796], [1.638, 8.789, 24.614], [10.03, 7.061, 20.478], [9.695, 8.793, 24.559], [4.444, 5.295, 24.569], [0.548, 9.032, 20.246], [8.706, 3.411, 19.013], [9.748, 3.259, 16.609], [0.88, 6.999, 18.93], [4.756, 1.133, 12.593], [7.044, 0.27, 15.398], [4.573, 10.079, 16.656], [1.142, 10.383, 15.04], [1.638, 1.62, 17.017], [6.211, 6.788, 19.299], [8.093, 7.884, 11.668], [8.153, 9.181, 9.732], [5.149, 1.976, 15.475], [6.975, 5.342, 14.893], [10.202, 7.12, 16.613], [3.09, 3.587, 15.697], [4.31, 5.244, 14.258]]}, "run_times": ["melt and quench of 2 cells with the learned potential PET-MAD, 64 runs (160 atoms): 2,282 to 7,462 s each on 4 vCPUs (AMD EPYC, Intel Xeon).", "r²SCAN relaxation, 126 runs (160 atoms): 100 to 864 s each on 16 vCPUs (AMD EPYC, Intel Xeon).", "HSE06 single point, 4 runs (160 atoms): 441 to 710 s each on 16 vCPUs (AMD EPYC, Intel Xeon)."]}